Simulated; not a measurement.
{"formula": "SbBO3", "space_group": "Cc", "property": "lattice thermal conductivity", "of": {"temperature_K": 300}, "method": {"name": "the phonons' Boltzmann equation by relaxation times, with three-phonon and isotope scattering, and wave-like tunnelling between branches, on forces from r²SCAN+rVV10", "program": "The DFT code and phono3py 4.13, with our own scripts for the force constants", "known_error": "In our tests near 300 K, some in PBEsol, crystals that were too anharmonic for this method or had imaginary modes came out at 0.3 to 4 times the measured value."}, "notes": ["The crystal is taken as perfectly ordered, and any mixing of its elements on one kind of site, as in a solid solution, would usually lower the conductivity, and greatly if their masses differ widely.", "Wavevectors q are in the reciprocal axes of the conventional cell.", "The values leave out spin–orbit coupling.", "The remaining notes are on the crystal's structure and ground state.", "The gap in r²SCAN+rVV10 is typically 20 to 30% too narrow, by our tests."], "caution": "Some of these results are doubtful; see the notes after them.", "structure": {"cell": {"a": 4.904, "b": 8.783, "c": 6.389, "beta": 96.12}, "sites": [["Sb", "4a", 0, 0.1587, 0], ["B", "4a", 0.0065, 0.473, 0.8324], ["O", "4a", 0.0665, 0.3219, 0.7949], ["O", "4a", 0.1972, 0.4188, 0.2935], ["O", "4a", 0.2555, 0.0073, 0.894]], "relaxed_in": "r²SCAN+rVV10", "starting_structure": "a calculated one from the Alexandria database"}, "values": {"conductivity_W_per_m_K": null}, "ground_state": {"method": "r²SCAN+rVV10", "program": "dft", "energy_above_hull_meV_per_atom": 93, "magnetic_order": "none"}, "notes_on_the_results": {"notes": ["The conductivity isn't settled, since the fitted force constants give imaginary phonons, among them a long sound wave of 2i cm⁻¹ at q = (1/11, 0, −1/9) (in the Brillouin zone of Cc), moving the atoms mostly along b, with 67% of its kinetic energy on Sb and 27% on O, which may be the fit's error or a real instability.", "With the imaginary modes simply left out, phono3py gives 2.1 W/(m K) at 300 K, as a mean over directions, with principal values from 1.2 to 2.7. That is by relaxation times and tunnelling, and without four-phonon scattering. It may be far off, and counts as no value. In our test in DFT, five real crystals with modes of up to 110i cm⁻¹ came out at 0.3 to 1.9 times their measured conductivities.", "A separate calculation of its harmonic spectrum, by frozen waves, found no imaginary mode at its own wavevectors.", "The remaining notes are on the crystal's structure and ground state.", "Another structure of this formula, one built by analogy with a form of BiBO₃, in space group P2_1/c, lies 59 meV per atom below the crystal."]}, "run_times": {"this_property": ["Drawing of randomly displaced supercells: 2 s on 4 vCPUs (AMD EPYC).", "r²SCAN+rVV10 single point, 66 runs: from 6 s to 10 s (both of those: 50 atoms, 6 k-points) on 16 vCPUs (AMD EPYC), summing to 9.1 min.", "r²SCAN+rVV10 single point, 80 runs: from 9 s (30 atoms, 2×2×2 k-mesh) to 21 s (40 atoms, 2×2×2 k-mesh) on 4 vCPUs (AMD EPYC), summing to 20 min.", "r²SCAN DFPT permittivity and Born charges with their ground state (10 atoms, 75 k-points, further k-points of its own for the field's response): 9 s on 16 vCPUs (AMD EPYC).", "phono3py, harmonic phonons, after a fit of force constants to given forces (10 atoms, 990 q-points): 2.0 min on 16 vCPUs (AMD EPYC).", "phono3py, phonon Boltzmann transport by relaxation times with three-phonon scattering, after a fit of force constants to given forces (10 atoms, 990 q-points): 5.4 min on 16 vCPUs (AMD EPYC).", "Together these used 5.8 vCPU-hours."]}}